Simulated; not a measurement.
{"material": "amorphous Al₀.₇Be₀.₃O₁.₁₆N₀.₁₃ on GaN", "family": "amorphous insulators on GaN and silicon carbide", "design": {"channel": "GaN", "host": "Al", "guest": "Be", "share": 0.3, "nitrogen": 0.1}, "what": "one periodic stack of amorphous Al₀.₇Be₀.₃O₁.₁₆N₀.₁₃ and GaN(0001), with two interfaces", "formula": "Al42Be18Ga120H18N128O78", "method": "Quenched from the melt with the learned potential PET-MAD, and partly relaxed in r²SCAN with the channel's inner planes held. The barriers use this stack's line-up, HSE06 edges for the channel, and dielectric-dependent PBE0 edges for the vibrating glass. The channel is two mirrored halves, whose backs are capped with hydrogen and face each other across a gap.", "check_against_measurements": {"summary": "Barriers for holes were compared with 18 photoemission values from three groups, mostly of simple oxides on GaN. A change of insulator within one group's values was 0.63 eV off, against 1.03 eV for predicting no change, but among the metal oxides alone it was hardly better than predicting no change. Barriers for electrons failed the same check (1.6 eV off, no better than no change), and oxynitrides, the interface's own dipole and the other properties are unchecked.", "properties": {"barrier for holes": {"bar": "missed, with an error in a change of 0.63 eV, where 0.5 was allowed and predicting no change gives 1.03", "least_change_taken_as_resolved": "0.65 eV"}}, "failed": {"barrier for electrons": "an error in a change of 1.63 eV, against a bar of 0.50 and 1.60 for predicting no change"}}, "known_limit": "Against 12 measured cases on GaN and SiC, ten of this method's conduction edges were within about 0.8 eV, as often high as low. MgO's was about 3 eV too low, and that of an oxide of Al and Ti 1.5 eV too high. So a change in the barrier for electrons between insulators was no better than predicting none.", "caveats": ["By our own rule, a cell is partly crystallised if its cations' strongest Bragg peak is over half a perfect crystal's. Glassy ones have 0.15 to 0.4 of it, and some lie between.", "The hybrid's gaps of these glasses can miss those of real films by about 2 eV either way. Silica's is 9.9 eV against a measured 8.9 (Afanas'ev and Stesmans, 2000), and MgO's barriers on GaN are 2.3 eV for holes and 0.1 for electrons, against a measured 1.2 and 2.8 (Supardan and colleagues, 2019)."], "against_photoemission": "This very pair wasn't compared. In the check's Al₂O₃ on GaN, the insulator's conduction edge over the channel's valence edge is 0.13 eV above the median of 3 series of measurements (whose values span 0.8 eV), and the barrier for holes is within 0.1 eV of the median of 2 series of measurements (whose values span 0.8 eV). Nitrogen moves the valence edge, and this design may miss by another amount.", "quench_ps": 14.1, "partly_crystallised": false, "strongest_bragg_peak_of_the_cations": 0.12, "barriers_ev": {"electrons": 2.447, "holes": 0.855}, "r2scan_gap_at_one_k_point_ev": 1.296, "largest_force_left_ev_angstrom": 0.13, "structure_from_learned_potential": {"lattice_angstrom": [[9.567, 5.524, 0.0], [-9.567, 5.524, 0.0], [0.0, 0.0, 45.998]], "sites_fractional": [["Ga", 0.0005, 0.4996, 0.6079], ["Ga", 0.1704, 0.8298, 0.611], ["Ga", 0.0058, 0.0127, 0.6151], ["Ga", 0.1754, 0.338, 0.6074], ["Ga", 0.3371, 0.663, 0.6083], ["Ga", 0.33, 0.1643, 0.6099], ["Ga", 0.5075, 0.4995, 0.6091], ["Ga", 0.6756, 0.83, 0.6114], ["Ga", 0.499, 0.9927, 0.6086], ["Ga", 0.6632, 0.3279, 0.6087], ["Ga", 0.8403, 0.6649, 0.6051], ["Ga", 0.8322, 0.1651, 0.6101], ["N", 0.1695, 0.6642, 0.5953], ["N", 0.3346, 0.999, 0.5968], ["N", 0.1677, 0.1665, 0.5957], ["N", 0.3429, 0.5028, 0.5941], ["N", 0.507, 0.8307, 0.5964], ["N", 0.498, 0.329, 0.5955], ["N", 0.6714, 0.6667, 0.5948], ["N", 0.8356, 0.0003, 0.5976], ["N", 0.6644, 0.1616, 0.5956], ["N", 0.831, 0.4908, 0.5939], ["N", 0.0081, 0.842, 0.598], ["N", 0.0016, 0.3306, 0.5966], ["Ga", 0.1671, 0.6666, 0.5531], ["Ga", 0.3334, 0.0001, 0.5537], ["Ga", 0.1661, 0.1655, 0.5536], ["Ga", 0.3348, 0.5006, 0.5525], ["Ga", 0.5017, 0.8329, 0.5536], ["Ga", 0.4994, 0.3328, 0.5532], ["Ga", 0.6662, 0.6669, 0.5529], ["Ga", 0.8341, 0.9997, 0.5545], ["Ga", 0.6666, 0.1662, 0.5532], ["Ga", 0.8326, 0.498, 0.5522], ["Ga", 0.0026, 0.8368, 0.5544], ["Ga", 0.9998, 0.3326, 0.5535], ["N", 0.0, 0.5, 0.5396], ["N", 0.1667, 0.8333, 0.5396], ["N", 0.0, 0.0, 0.5396], ["N", 0.1667, 0.3333, 0.5396], ["N", 0.3333, 0.6667, 0.5396], ["N", 0.3333, 0.1667, 0.5396], ["N", 0.5, 0.5, 0.5396], ["N", 0.6667, 0.8333, 0.5396], ["N", 0.5, 0.0, 0.5396], ["N", 0.6667, 0.3333, 0.5396], ["N", 0.8333, 0.6667, 0.5396], ["N", 0.8333, 0.1667, 0.5396], ["Ga", 0.0, 0.5, 0.497], ["Ga", 0.1667, 0.8333, 0.497], ["Ga", 0.0, 0.0, 0.497], ["Ga", 0.1667, 0.3333, 0.497], ["Ga", 0.3333, 0.6667, 0.497], ["Ga", 0.3333, 0.1667, 0.497], ["Ga", 0.5, 0.5, 0.497], ["Ga", 0.6667, 0.8333, 0.497], ["Ga", 0.5, 0.0, 0.497], ["Ga", 0.6667, 0.3333, 0.497], ["Ga", 0.8333, 0.6667, 0.497], ["Ga", 0.8333, 0.1667, 0.497], ["N", 0.1667, 0.6667, 0.4831], ["N", 0.3333, 1.0, 0.4831], ["N", 0.1667, 0.1667, 0.4831], ["N", 0.3333, 0.5, 0.4831], ["N", 0.5, 0.8333, 0.4831], ["N", 0.5, 0.3333, 0.4831], ["N", 0.6667, 0.6667, 0.4831], ["N", 0.8333, 1.0, 0.4831], ["N", 0.6667, 0.1667, 0.4831], ["N", 0.8333, 0.5, 0.4831], ["N", 0.0, 0.8333, 0.4831], ["N", 1.0, 0.3333, 0.4831], ["Ga", 0.1667, 0.6667, 0.4406], ["Ga", 0.3333, 1.0, 0.4406], ["Ga", 0.1667, 0.1667, 0.4406], ["Ga", 0.3333, 0.5, 0.4406], ["Ga", 0.5, 0.8333, 0.4406], ["Ga", 0.5, 0.3333, 0.4406], ["Ga", 0.6667, 0.6667, 0.4406], ["Ga", 0.8333, 1.0, 0.4406], ["Ga", 0.6667, 0.1667, 0.4406], ["Ga", 0.8333, 0.5, 0.4406], ["Ga", 0.0, 0.8333, 0.4406], ["Ga", 1.0, 0.3333, 0.4406], ["N", 0.0, 0.5, 0.4267], ["N", 0.1667, 0.8333, 0.4267], ["N", 0.0, 0.0, 0.4267], ["N", 0.1667, 0.3333, 0.4267], ["N", 0.3333, 0.6667, 0.4267], ["N", 0.3333, 0.1667, 0.4267], ["N", 0.5, 0.5, 0.4267], ["N", 0.6667, 0.8333, 0.4267], ["N", 0.5, 0.0, 0.4267], ["N", 0.6667, 0.3333, 0.4267], ["N", 0.8333, 0.6667, 0.4267], ["N", 0.8333, 0.1667, 0.4267], ["Ga", 0.0, 0.5, 0.3841], ["Ga", 0.1667, 0.8333, 0.3841], ["Ga", 0.0, 0.0, 0.3841], ["Ga", 0.1667, 0.3333, 0.3841], ["Ga", 0.3333, 0.6667, 0.3841], ["Ga", 0.3333, 0.1667, 0.3841], ["Ga", 0.5, 0.5, 0.3841], ["Ga", 0.6667, 0.8333, 0.3841], ["Ga", 0.5, 0.0, 0.3841], ["Ga", 0.6667, 0.3333, 0.3841], ["Ga", 0.8333, 0.6667, 0.3841], ["Ga", 0.8333, 0.1667, 0.3841], ["N", 0.1667, 0.6667, 0.3702], ["N", 0.3333, 1.0, 0.3702], ["N", 0.1667, 0.1667, 0.3702], ["N", 0.3333, 0.5, 0.3702], ["N", 0.5, 0.8333, 0.3702], ["N", 0.5, 0.3333, 0.3702], ["N", 0.6667, 0.6667, 0.3702], ["N", 0.8333, 1.0, 0.3702], ["N", 0.6667, 0.1667, 0.3702], ["N", 0.8333, 0.5, 0.3702], ["N", 0.0, 0.8333, 0.3702], ["N", 1.0, 0.3333, 0.3702], ["H", 0.3333, 1.0, 0.348], ["H", 0.1667, 0.1667, 0.348], ["H", 0.3333, 0.5, 0.348], ["H", 0.5, 0.8333, 0.348], ["H", 0.6667, 0.6667, 0.348], ["H", 0.6667, 0.1667, 0.348], ["H", 0.8333, 0.5, 0.348], ["H", 0.0, 0.8333, 0.348], ["H", 1.0, 0.3333, 0.348], ["Ga", 0.9912, 0.4945, 0.9992], ["Ga", 0.1682, 0.8456, 0.9986], ["Ga", 0.9977, 0.0034, 0.0005], ["Ga", 0.1566, 0.3264, 0.0008], ["Ga", 0.325, 0.6669, 0.9968], ["Ga", 0.3364, 0.1688, 0.0008], ["Ga", 0.4996, 0.5037, 0.0069], ["Ga", 0.6654, 0.8314, 0.9973], ["Ga", 0.4999, 0.998, 0.0001], ["Ga", 0.6666, 0.3363, 0.0013], ["Ga", 0.8456, 0.6777, 0.0003], ["Ga", 0.8269, 0.1651, 0.0008], ["N", 0.1603, 0.6696, 0.0112], ["N", 0.3358, 0.0034, 0.0148], ["N", 0.17, 0.1693, 0.0143], ["N", 0.3282, 0.4997, 0.0123], ["N", 0.4946, 0.8246, 0.0133], ["N", 0.5006, 0.3372, 0.0147], ["N", 0.6699, 0.668, 0.0135], ["N", 0.8299, 0.0003, 0.0142], ["N", 0.6644, 0.1688, 0.0151], ["N", 0.8335, 0.5053, 0.0143], ["N", 0.0068, 0.844, 0.0156], ["N", 0.9951, 0.3323, 0.0146], ["Ga", 0.1659, 0.6678, 0.0551], ["Ga", 0.3337, 0.9997, 0.0565], ["Ga", 0.167, 0.1663, 0.0566], ["Ga", 0.331, 0.5006, 0.0566], ["Ga", 0.4995, 0.8319, 0.0556], ["Ga", 0.5001, 0.3323, 0.0575], ["Ga", 0.6694, 0.6695, 0.0567], ["Ga", 0.8329, 1.0, 0.0563], ["Ga", 0.6663, 0.1662, 0.0568], ["Ga", 0.8339, 0.5011, 0.0565], ["Ga", 0.002, 0.8352, 0.057], ["Ga", 0.9986, 0.333, 0.0567], ["N", 0.0, 0.5, 0.0704], ["N", 0.1667, 0.8333, 0.0704], ["N", 0.0, 0.0, 0.0704], ["N", 0.1667, 0.3333, 0.0704], ["N", 0.3333, 0.6667, 0.0704], ["N", 0.3333, 0.1667, 0.0704], ["N", 0.5, 0.5, 0.0704], ["N", 0.6667, 0.8333, 0.0704], ["N", 0.5, 0.0, 0.0704], ["N", 0.6667, 0.3333, 0.0704], ["N", 0.8333, 0.6667, 0.0704], ["N", 0.8333, 0.1667, 0.0704], ["Ga", 0.0, 0.5, 0.1129], ["Ga", 0.1667, 0.8333, 0.1129], ["Ga", 0.0, 0.0, 0.1129], ["Ga", 0.1667, 0.3333, 0.1129], ["Ga", 0.3333, 0.6667, 0.1129], ["Ga", 0.3333, 0.1667, 0.1129], ["Ga", 0.5, 0.5, 0.1129], ["Ga", 0.6667, 0.8333, 0.1129], ["Ga", 0.5, 0.0, 0.1129], ["Ga", 0.6667, 0.3333, 0.1129], ["Ga", 0.8333, 0.6667, 0.1129], ["Ga", 0.8333, 0.1667, 0.1129], ["N", 0.1667, 0.6667, 0.1268], ["N", 0.3333, 1.0, 0.1268], ["N", 0.1667, 0.1667, 0.1268], ["N", 0.3333, 0.5, 0.1268], ["N", 0.5, 0.8333, 0.1268], ["N", 0.5, 0.3333, 0.1268], ["N", 0.6667, 0.6667, 0.1268], ["N", 0.8333, 1.0, 0.1268], ["N", 0.6667, 0.1667, 0.1268], ["N", 0.8333, 0.5, 0.1268], ["N", 0.0, 0.8333, 0.1268], ["N", 1.0, 0.3333, 0.1268], ["Ga", 0.1667, 0.6667, 0.1694], ["Ga", 0.3333, 1.0, 0.1694], ["Ga", 0.1667, 0.1667, 0.1694], ["Ga", 0.3333, 0.5, 0.1694], ["Ga", 0.5, 0.8333, 0.1694], ["Ga", 0.5, 0.3333, 0.1694], ["Ga", 0.6667, 0.6667, 0.1694], ["Ga", 0.8333, 1.0, 0.1694], ["Ga", 0.6667, 0.1667, 0.1694], ["Ga", 0.8333, 0.5, 0.1694], ["Ga", 0.0, 0.8333, 0.1694], ["Ga", 1.0, 0.3333, 0.1694], ["N", 0.0, 0.5, 0.1833], ["N", 0.1667, 0.8333, 0.1833], ["N", 0.0, 0.0, 0.1833], ["N", 0.1667, 0.3333, 0.1833], ["N", 0.3333, 0.6667, 0.1833], ["N", 0.3333, 0.1667, 0.1833], ["N", 0.5, 0.5, 0.1833], ["N", 0.6667, 0.8333, 0.1833], ["N", 0.5, 0.0, 0.1833], ["N", 0.6667, 0.3333, 0.1833], ["N", 0.8333, 0.6667, 0.1833], ["N", 0.8333, 0.1667, 0.1833], ["Ga", 0.0, 0.5, 0.2259], ["Ga", 0.1667, 0.8333, 0.2259], ["Ga", 0.0, 0.0, 0.2259], ["Ga", 0.1667, 0.3333, 0.2259], ["Ga", 0.3333, 0.6667, 0.2259], ["Ga", 0.3333, 0.1667, 0.2259], ["Ga", 0.5, 0.5, 0.2259], ["Ga", 0.6667, 0.8333, 0.2259], ["Ga", 0.5, 0.0, 0.2259], ["Ga", 0.6667, 0.3333, 0.2259], ["Ga", 0.8333, 0.6667, 0.2259], ["Ga", 0.8333, 0.1667, 0.2259], ["N", 0.1667, 0.6667, 0.2398], ["N", 0.3333, 1.0, 0.2398], ["N", 0.1667, 0.1667, 0.2398], ["N", 0.3333, 0.5, 0.2398], ["N", 0.5, 0.8333, 0.2398], ["N", 0.5, 0.3333, 0.2398], ["N", 0.6667, 0.6667, 0.2398], ["N", 0.8333, 1.0, 0.2398], ["N", 0.6667, 0.1667, 0.2398], ["N", 0.8333, 0.5, 0.2398], ["N", 0.0, 0.8333, 0.2398], ["N", 1.0, 0.3333, 0.2398], ["H", 0.3333, 1.0, 0.2619], ["H", 0.1667, 0.1667, 0.2619], ["H", 0.3333, 0.5, 0.2619], ["H", 0.5, 0.8333, 0.2619], ["H", 0.6667, 0.6667, 0.2619], ["H", 0.6667, 0.1667, 0.2619], ["H", 0.8333, 0.5, 0.2619], ["H", 0.0, 0.8333, 0.2619], ["H", 1.0, 0.3333, 0.2619], ["O", 0.0977, 0.5029, 0.7238], ["O", 0.6642, 0.4987, 0.7944], ["O", 0.8296, 0.6292, 0.6433], ["O", 0.1947, 0.9115, 0.9593], ["Be", 0.8939, 0.6982, 0.7154], ["O", 0.8993, 0.7466, 0.9636], ["O", 0.9043, 0.8509, 0.7168], ["O", 0.8115, 0.1619, 0.9592], ["O", 0.0954, 0.4843, 0.9043], ["O", 0.5595, 0.7347, 0.6949], ["O", 0.5015, 0.972, 0.6507], ["Al", 0.4838, 0.3217, 0.6653], ["Al", 0.3659, 0.1575, 0.7778], ["O", 0.0624, 0.653, 0.8031], ["O", 0.7726, 0.7344, 0.7711], ["Al", 0.4482, 0.72, 0.7226], ["O", 0.2183, 0.0782, 0.803], ["Al", 0.0507, 0.3183, 0.8891], ["O", 0.578, 0.5033, 0.7331], ["Be", 0.1425, 0.6549, 0.714], ["N", 0.6809, 0.838, 0.9569], ["O", 0.4816, 0.8523, 0.8593], ["O", 0.207, 0.323, 0.8818], ["Al", 0.8964, 0.0024, 0.8957], ["Be", 0.326, 0.0825, 0.8918], ["Al", 0.6138, 0.1308, 0.8959], ["Be", 0.2895, 0.0591, 0.8321], ["Al", 0.0685, 0.6166, 0.8858], ["Al", 0.149, 0.2519, 0.6732], ["Be", 0.8737, 0.3382, 0.7954], ["O", 0.3285, 0.4045, 0.6944], ["N", 0.8783, 0.7403, 0.8327], ["Al", 0.728, 0.6741, 0.8083], ["Al", 0.1791, 0.1573, 0.8786], ["O", 0.4948, 0.3519, 0.9102], ["O", 0.2111, 0.8045, 0.6488], ["Be", 0.9435, 0.2739, 0.76], ["Be", 0.1356, 0.8262, 0.6767], ["N", 0.61, 0.9848, 0.8037], ["O", 0.8343, 0.4007, 0.6923], ["Al", 0.8922, 0.5657, 0.6726], ["Al", 0.3556, 0.811, 0.6663], ["O", 0.3679, 0.6688, 0.649], ["O", 0.7937, 0.1903, 0.6496], ["O", 0.8951, 0.2142, 0.7905], ["O", 0.8643, 0.2399, 0.7291], ["O", 0.476, 0.8626, 0.7455], ["Be", 0.8067, 0.3091, 0.9487], ["O", 0.0293, 0.0267, 0.7626], ["Be", 0.0605, 0.0343, 0.7958], ["O", 0.3153, 0.735, 0.7022], ["Al", 0.4061, 0.4208, 0.7296], ["O", 0.1743, 0.7403, 0.746], ["Al", 0.8819, 0.8958, 0.8448], ["Al", 0.653, 0.9833, 0.9469], ["Be", 0.7648, 0.1023, 0.7118], ["N", 0.5247, 0.4987, 0.6511], ["O", 0.1257, 0.3148, 0.9603], ["Al", 0.1977, 0.4872, 0.753], ["O", 0.0115, 0.0962, 0.6512], ["O", 0.7603, 0.9028, 0.8702], ["Al", 0.7761, 0.756, 0.9413], ["O", 0.3656, 0.9761, 0.8317], ["Be", 0.1994, 0.6332, 0.8046], ["Al", 0.6565, 0.3986, 0.9283], ["Al", 0.6976, 0.6442, 0.6633], ["O", 0.1573, 0.7398, 0.8578], ["O", 0.2886, 0.9403, 0.6978], ["Be", 0.2504, 0.456, 0.9503], ["Al", 0.9703, 0.9835, 0.6869], ["Al", 0.7961, 0.0379, 0.7971], ["O", 0.4454, 0.2257, 0.6984], ["Be", 0.3194, 0.8232, 0.8442], ["O", 0.0822, 0.9257, 0.6692], ["O", 0.7321, 0.2979, 0.9131], ["O", 0.9192, 0.9973, 0.8122], ["Al", 0.711, 0.557, 0.757], ["Al", 0.3771, 0.5219, 0.6642], ["Be", 0.0005, 0.1715, 0.9476], ["Al", 0.8561, 0.8882, 0.7509], ["O", 0.9774, 0.4939, 0.6476], ["O", 0.334, 0.7349, 0.8181], ["Al", 0.8165, 0.337, 0.8539], ["Be", 0.6865, 0.8606, 0.6816], ["O", 0.6584, 0.3075, 0.7466], ["Al", 0.0681, 0.9406, 0.9388], ["Al", 0.2536, 0.0738, 0.6852], ["Be", 0.0268, 0.3397, 0.7172], ["Al", 0.9186, 0.342, 0.668], ["O", 0.8005, 1.0, 0.6952], ["O", 0.9255, 0.2751, 0.8626], ["O", 0.7761, 0.3503, 0.8165], ["O", 0.1803, 0.5127, 0.7877], ["Al", 0.829, 0.4022, 0.7327], ["Be", 0.5945, 0.9332, 0.7685], ["Al", 0.0205, 0.6158, 0.766], ["Al", 0.9937, 0.6724, 0.8364], ["O", 0.72, 0.8112, 0.6513], ["Al", 0.0995, 0.5707, 0.9383], ["O", 0.0186, 0.0458, 0.9613], ["Be", 0.6489, 0.3577, 0.8025], ["O", 0.9174, 0.5228, 0.8623], ["O", 0.3206, 0.2634, 0.7539], ["Al", 0.3354, 0.2603, 0.932], ["O", 0.638, 0.1809, 0.8584], ["O", 0.3694, 0.5581, 0.741], ["O", 0.0344, 0.308, 0.6854], ["O", 0.6796, 0.5744, 0.9299], ["O", 0.9555, 0.4516, 0.9592], ["N", 0.2109, 0.0914, 0.9142], ["O", 0.2514, 0.5948, 0.9583], ["O", 0.6492, 0.9953, 0.9077], ["N", 0.878, 0.5907, 0.7423], ["Al", 0.514, 0.8084, 0.8234], ["Al", 0.6252, 0.1383, 0.6648], ["Al", 0.3739, 0.0257, 0.9453], ["O", 0.3038, 0.1286, 0.8613], ["O", 0.4372, 0.0646, 0.9074], ["O", 0.7765, 0.6118, 0.6924], ["O", 0.5107, 0.2121, 0.8024], ["N", 0.1377, 0.1308, 0.7028], ["O", 0.0965, 0.3012, 0.7459], ["O", 0.607, 0.2783, 0.6491], ["O", 0.0156, 0.0282, 0.8669], ["O", 0.5294, 0.6742, 0.8992], ["Al", 0.1432, 0.1691, 0.7407], ["O", 0.0413, 0.6873, 0.6938], ["Al", 0.5107, 0.5279, 0.9148], ["O", 0.2264, 0.3815, 0.6455], ["O", 0.9321, 0.4195, 0.7668], ["Al", 0.3276, 0.8872, 0.7334], ["O", 0.321, 0.1806, 0.651], ["O", 0.3827, 0.1865, 0.9612], ["Al", 0.5446, 0.0891, 0.8244], ["O", 0.0809, 0.6956, 0.9191], ["O", 0.6874, 0.3435, 0.9619], ["O", 0.908, 0.8745, 0.9167], ["O", 0.6224, 0.1084, 0.7028], ["Al", 0.5344, 0.1817, 0.7247], ["O", 0.3708, 0.4371, 0.9403], ["O", 0.9684, 0.1651, 0.9138], ["O", 0.6186, 0.7347, 0.8199], ["N", 0.4996, 0.9863, 0.9603], ["O", 0.3961, 0.0603, 0.7495], ["Al", 0.5889, 0.8371, 0.8848], ["O", 0.7476, 0.9613, 0.7604]]}, "structure_after_r2scan": {"lattice_angstrom": [[9.567, 5.524, 0.0], [-9.567, 5.524, 0.0], [0.0, 0.0, 45.998]], "sites_fractional": [["Ga", 0.0, 0.4993, 0.6081], ["Ga", 0.1708, 0.8301, 0.6113], ["Ga", 0.0056, 0.0126, 0.6156], ["Ga", 0.1746, 0.3365, 0.6077], ["Ga", 0.3364, 0.6621, 0.6085], ["Ga", 0.3301, 0.1637, 0.6101], ["Ga", 0.5069, 0.4988, 0.6095], ["Ga", 0.6753, 0.8298, 0.6117], ["Ga", 0.4995, 0.9926, 0.609], ["Ga", 0.6634, 0.3274, 0.609], ["Ga", 0.84, 0.6645, 0.6053], ["Ga", 0.8324, 0.1649, 0.6106], ["N", 0.1694, 0.6639, 0.5954], ["N", 0.3354, 0.9988, 0.5968], ["N", 0.1677, 0.1658, 0.5958], ["N", 0.3422, 0.502, 0.5943], ["N", 0.5065, 0.8301, 0.5965], ["N", 0.4984, 0.3289, 0.5956], ["N", 0.671, 0.6665, 0.5949], ["N", 0.8353, 1.0, 0.5977], ["N", 0.6647, 0.1613, 0.5957], ["N", 0.8308, 0.4906, 0.5938], ["N", 0.008, 0.8416, 0.5982], ["N", 0.0014, 0.3304, 0.5966], ["Ga", 0.1671, 0.6667, 0.5533], ["Ga", 0.3335, 0.0002, 0.5539], ["Ga", 0.1662, 0.1655, 0.5538], ["Ga", 0.3349, 0.5006, 0.5528], ["Ga", 0.5017, 0.8329, 0.5538], ["Ga", 0.4995, 0.3328, 0.5534], ["Ga", 0.6661, 0.6669, 0.5531], ["Ga", 0.834, 0.9997, 0.5547], ["Ga", 0.6665, 0.1661, 0.5534], ["Ga", 0.8325, 0.498, 0.5523], ["Ga", 0.0028, 0.837, 0.5546], ["Ga", 0.9998, 0.3325, 0.5537], ["N", 0.0, 0.5, 0.5396], ["N", 0.1667, 0.8333, 0.5396], ["N", 0.0, 0.0, 0.5396], ["N", 0.1667, 0.3333, 0.5396], ["N", 0.3333, 0.6667, 0.5396], ["N", 0.3333, 0.1667, 0.5396], ["N", 0.5, 0.5, 0.5396], ["N", 0.6667, 0.8333, 0.5396], ["N", 0.5, 0.0, 0.5396], ["N", 0.6667, 0.3333, 0.5396], ["N", 0.8333, 0.6667, 0.5396], ["N", 0.8333, 0.1667, 0.5396], ["Ga", 0.0, 0.5, 0.497], ["Ga", 0.1667, 0.8333, 0.497], ["Ga", 0.0, 0.0, 0.497], ["Ga", 0.1667, 0.3333, 0.497], ["Ga", 0.3333, 0.6667, 0.497], ["Ga", 0.3333, 0.1667, 0.497], ["Ga", 0.5, 0.5, 0.497], ["Ga", 0.6667, 0.8333, 0.497], ["Ga", 0.5, 0.0, 0.497], ["Ga", 0.6667, 0.3333, 0.497], ["Ga", 0.8333, 0.6667, 0.497], ["Ga", 0.8333, 0.1667, 0.497], ["N", 0.1667, 0.6667, 0.4831], ["N", 0.3333, 1.0, 0.4831], ["N", 0.1667, 0.1667, 0.4831], ["N", 0.3333, 0.5, 0.4831], ["N", 0.5, 0.8333, 0.4831], ["N", 0.5, 0.3333, 0.4831], ["N", 0.6667, 0.6667, 0.4831], ["N", 0.8333, 1.0, 0.4831], ["N", 0.6667, 0.1667, 0.4831], ["N", 0.8333, 0.5, 0.4831], ["N", 0.0, 0.8333, 0.4831], ["N", 1.0, 0.3333, 0.4831], ["Ga", 0.1667, 0.6667, 0.4406], ["Ga", 0.3333, 1.0, 0.4406], ["Ga", 0.1667, 0.1667, 0.4406], ["Ga", 0.3333, 0.5, 0.4406], ["Ga", 0.5, 0.8333, 0.4406], ["Ga", 0.5, 0.3333, 0.4406], ["Ga", 0.6667, 0.6667, 0.4406], ["Ga", 0.8333, 1.0, 0.4406], ["Ga", 0.6667, 0.1667, 0.4406], ["Ga", 0.8333, 0.5, 0.4406], ["Ga", 0.0, 0.8333, 0.4406], ["Ga", 1.0, 0.3333, 0.4406], ["N", 0.0, 0.5, 0.4267], ["N", 0.1667, 0.8333, 0.4267], ["N", 0.0, 0.0, 0.4267], ["N", 0.1667, 0.3333, 0.4267], ["N", 0.3333, 0.6667, 0.4267], ["N", 0.3333, 0.1667, 0.4267], ["N", 0.5, 0.5, 0.4267], ["N", 0.6667, 0.8333, 0.4267], ["N", 0.5, 0.0, 0.4267], ["N", 0.6667, 0.3333, 0.4267], ["N", 0.8333, 0.6667, 0.4267], ["N", 0.8333, 0.1667, 0.4267], ["Ga", 0.0, 0.5, 0.3841], ["Ga", 0.1667, 0.8333, 0.3841], ["Ga", 0.0, 0.0, 0.3841], ["Ga", 0.1667, 0.3333, 0.3841], ["Ga", 0.3333, 0.6667, 0.3841], ["Ga", 0.3333, 0.1667, 0.3841], ["Ga", 0.5, 0.5, 0.3841], ["Ga", 0.6667, 0.8333, 0.3841], ["Ga", 0.5, 0.0, 0.3841], ["Ga", 0.6667, 0.3333, 0.3841], ["Ga", 0.8333, 0.6667, 0.3841], ["Ga", 0.8333, 0.1667, 0.3841], ["N", 0.1667, 0.6667, 0.3702], ["N", 0.3333, 1.0, 0.3702], ["N", 0.1667, 0.1667, 0.3702], ["N", 0.3333, 0.5, 0.3702], ["N", 0.5, 0.8333, 0.3702], ["N", 0.5, 0.3333, 0.3702], ["N", 0.6667, 0.6667, 0.3702], ["N", 0.8333, 1.0, 0.3702], ["N", 0.6667, 0.1667, 0.3702], ["N", 0.8333, 0.5, 0.3702], ["N", 0.0, 0.8333, 0.3702], ["N", 1.0, 0.3333, 0.3702], ["H", 0.3333, 1.0, 0.348], ["H", 0.1667, 0.1667, 0.348], ["H", 0.3333, 0.5, 0.348], ["H", 0.5, 0.8333, 0.348], ["H", 0.6667, 0.6667, 0.348], ["H", 0.6667, 0.1667, 0.348], ["H", 0.8333, 0.5, 0.348], ["H", 0.0, 0.8333, 0.348], ["H", 1.0, 0.3333, 0.348], ["Ga", 0.9898, 0.4938, 0.9991], ["Ga", 0.1669, 0.8454, 0.9988], ["Ga", 0.9967, 0.0031, 0.0006], ["Ga", 0.1553, 0.3259, 0.0007], ["Ga", 0.3238, 0.6665, 0.9968], ["Ga", 0.3352, 0.1682, 0.0008], ["Ga", 0.4983, 0.503, 0.0062], ["Ga", 0.6639, 0.831, 0.9971], ["Ga", 0.4978, 0.9976, 0.9999], ["Ga", 0.6653, 0.3363, 0.0012], ["Ga", 0.8443, 0.6776, 0.0001], ["Ga", 0.8246, 0.1645, 0.0005], ["N", 0.1591, 0.6692, 0.0113], ["N", 0.3343, 0.0031, 0.0149], ["N", 0.1689, 0.1691, 0.0143], ["N", 0.3269, 0.4992, 0.0123], ["N", 0.4936, 0.8246, 0.0133], ["N", 0.4994, 0.337, 0.0146], ["N", 0.6687, 0.6676, 0.0134], ["N", 0.829, 0.0005, 0.0141], ["N", 0.6629, 0.1689, 0.015], ["N", 0.8325, 0.5052, 0.0142], ["N", 0.0054, 0.8435, 0.0156], ["N", 0.9937, 0.3315, 0.0145], ["Ga", 0.1656, 0.6677, 0.055], ["Ga", 0.3335, 0.9997, 0.0565], ["Ga", 0.1669, 0.1663, 0.0565], ["Ga", 0.3309, 0.5005, 0.0564], ["Ga", 0.4993, 0.8319, 0.0554], ["Ga", 0.5001, 0.3324, 0.0573], ["Ga", 0.6692, 0.6693, 0.0565], ["Ga", 0.8327, 0.0001, 0.0561], ["Ga", 0.6661, 0.1662, 0.0566], ["Ga", 0.8338, 0.5012, 0.0563], ["Ga", 0.0018, 0.8353, 0.0569], ["Ga", 0.9982, 0.3328, 0.0565], ["N", 0.0, 0.5, 0.0704], ["N", 0.1667, 0.8333, 0.0704], ["N", 0.0, 0.0, 0.0704], ["N", 0.1667, 0.3333, 0.0704], ["N", 0.3333, 0.6667, 0.0704], ["N", 0.3333, 0.1667, 0.0704], ["N", 0.5, 0.5, 0.0704], ["N", 0.6667, 0.8333, 0.0704], ["N", 0.5, 0.0, 0.0704], ["N", 0.6667, 0.3333, 0.0704], ["N", 0.8333, 0.6667, 0.0704], ["N", 0.8333, 0.1667, 0.0704], ["Ga", 0.0, 0.5, 0.1129], ["Ga", 0.1667, 0.8333, 0.1129], ["Ga", 0.0, 0.0, 0.1129], ["Ga", 0.1667, 0.3333, 0.1129], ["Ga", 0.3333, 0.6667, 0.1129], ["Ga", 0.3333, 0.1667, 0.1129], ["Ga", 0.5, 0.5, 0.1129], ["Ga", 0.6667, 0.8333, 0.1129], ["Ga", 0.5, 0.0, 0.1129], ["Ga", 0.6667, 0.3333, 0.1129], ["Ga", 0.8333, 0.6667, 0.1129], ["Ga", 0.8333, 0.1667, 0.1129], ["N", 0.1667, 0.6667, 0.1268], ["N", 0.3333, 1.0, 0.1268], ["N", 0.1667, 0.1667, 0.1268], ["N", 0.3333, 0.5, 0.1268], ["N", 0.5, 0.8333, 0.1268], ["N", 0.5, 0.3333, 0.1268], ["N", 0.6667, 0.6667, 0.1268], ["N", 0.8333, 1.0, 0.1268], ["N", 0.6667, 0.1667, 0.1268], ["N", 0.8333, 0.5, 0.1268], ["N", 0.0, 0.8333, 0.1268], ["N", 1.0, 0.3333, 0.1268], ["Ga", 0.1667, 0.6667, 0.1694], ["Ga", 0.3333, 1.0, 0.1694], ["Ga", 0.1667, 0.1667, 0.1694], ["Ga", 0.3333, 0.5, 0.1694], ["Ga", 0.5, 0.8333, 0.1694], ["Ga", 0.5, 0.3333, 0.1694], ["Ga", 0.6667, 0.6667, 0.1694], ["Ga", 0.8333, 1.0, 0.1694], ["Ga", 0.6667, 0.1667, 0.1694], ["Ga", 0.8333, 0.5, 0.1694], ["Ga", 0.0, 0.8333, 0.1694], ["Ga", 1.0, 0.3333, 0.1694], ["N", 0.0, 0.5, 0.1833], ["N", 0.1667, 0.8333, 0.1833], ["N", 0.0, 0.0, 0.1833], ["N", 0.1667, 0.3333, 0.1833], ["N", 0.3333, 0.6667, 0.1833], ["N", 0.3333, 0.1667, 0.1833], ["N", 0.5, 0.5, 0.1833], ["N", 0.6667, 0.8333, 0.1833], ["N", 0.5, 0.0, 0.1833], ["N", 0.6667, 0.3333, 0.1833], ["N", 0.8333, 0.6667, 0.1833], ["N", 0.8333, 0.1667, 0.1833], ["Ga", 0.0, 0.5, 0.2259], ["Ga", 0.1667, 0.8333, 0.2259], ["Ga", 0.0, 0.0, 0.2259], ["Ga", 0.1667, 0.3333, 0.2259], ["Ga", 0.3333, 0.6667, 0.2259], ["Ga", 0.3333, 0.1667, 0.2259], ["Ga", 0.5, 0.5, 0.2259], ["Ga", 0.6667, 0.8333, 0.2259], ["Ga", 0.5, 0.0, 0.2259], ["Ga", 0.6667, 0.3333, 0.2259], ["Ga", 0.8333, 0.6667, 0.2259], ["Ga", 0.8333, 0.1667, 0.2259], ["N", 0.1667, 0.6667, 0.2398], ["N", 0.3333, 1.0, 0.2398], ["N", 0.1667, 0.1667, 0.2398], ["N", 0.3333, 0.5, 0.2398], ["N", 0.5, 0.8333, 0.2398], ["N", 0.5, 0.3333, 0.2398], ["N", 0.6667, 0.6667, 0.2398], ["N", 0.8333, 1.0, 0.2398], ["N", 0.6667, 0.1667, 0.2398], ["N", 0.8333, 0.5, 0.2398], ["N", 0.0, 0.8333, 0.2398], ["N", 1.0, 0.3333, 0.2398], ["H", 0.3333, 1.0, 0.2619], ["H", 0.1667, 0.1667, 0.2619], ["H", 0.3333, 0.5, 0.2619], ["H", 0.5, 0.8333, 0.2619], ["H", 0.6667, 0.6667, 0.2619], ["H", 0.6667, 0.1667, 0.2619], ["H", 0.8333, 0.5, 0.2619], ["H", 0.0, 0.8333, 0.2619], ["H", 1.0, 0.3333, 0.2619], ["O", 0.0977, 0.5056, 0.7244], ["O", 0.6612, 0.4999, 0.7945], ["O", 0.825, 0.6263, 0.6433], ["O", 0.1905, 0.9098, 0.9597], ["Be", 0.8849, 0.7002, 0.7163], ["O", 0.8961, 0.7485, 0.9635], ["O", 0.9011, 0.8535, 0.717], ["O", 0.801, 0.1601, 0.9594], ["O", 0.0919, 0.4831, 0.9043], ["O", 0.5597, 0.7404, 0.6959], ["O", 0.5029, 0.9709, 0.6508], ["Al", 0.484, 0.3206, 0.6654], ["Al", 0.363, 0.16, 0.7781], ["O", 0.0579, 0.652, 0.8033], ["O", 0.7689, 0.7363, 0.771], ["Al", 0.4463, 0.7232, 0.7232], ["O", 0.215, 0.0778, 0.803], ["Al", 0.0472, 0.3172, 0.8893], ["O", 0.5759, 0.5065, 0.7331], ["Be", 0.1416, 0.6565, 0.7141], ["N", 0.6756, 0.8364, 0.9567], ["O", 0.4759, 0.8495, 0.8593], ["O", 0.2042, 0.3209, 0.8836], ["Al", 0.89, 0.0006, 0.8958], ["Be", 0.3198, 0.0773, 0.8918], ["Al", 0.6086, 0.1281, 0.8955], ["Be", 0.2849, 0.0579, 0.8321], ["Al", 0.0656, 0.6159, 0.8858], ["Al", 0.1447, 0.253, 0.674], ["Be", 0.8744, 0.3424, 0.7956], ["O", 0.3233, 0.4082, 0.6954], ["N", 0.874, 0.7407, 0.8329], ["Al", 0.7239, 0.6752, 0.8083], ["Al", 0.174, 0.1548, 0.8791], ["O", 0.4904, 0.3501, 0.91], ["O", 0.2152, 0.8074, 0.6487], ["Be", 0.9411, 0.2763, 0.7602], ["Be", 0.1378, 0.8282, 0.6767], ["N", 0.6072, 0.9864, 0.8039], ["O", 0.8328, 0.4035, 0.6926], ["Al", 0.8918, 0.5682, 0.673], ["Al", 0.3567, 0.8092, 0.6664], ["O", 0.3666, 0.6662, 0.6491], ["O", 0.7926, 0.1912, 0.6498], ["O", 0.8936, 0.2169, 0.7908], ["O", 0.8625, 0.2421, 0.7293], ["O", 0.473, 0.8662, 0.7457], ["Be", 0.8001, 0.3054, 0.9487], ["O", 0.0263, 0.0286, 0.7627], ["Be", 0.057, 0.0348, 0.796], ["O", 0.3145, 0.7366, 0.7024], ["Al", 0.4039, 0.4259, 0.7303], ["O", 0.1711, 0.7436, 0.7461], ["Al", 0.8782, 0.8963, 0.8448], ["Al", 0.6472, 0.9818, 0.9467], ["Be", 0.7626, 0.1028, 0.7126], ["N", 0.5222, 0.4973, 0.6515], ["O", 0.1255, 0.3128, 0.9602], ["Al", 0.1958, 0.489, 0.754], ["O", 0.0095, 0.0965, 0.6513], ["O", 0.755, 0.9008, 0.8703], ["Al", 0.7715, 0.7549, 0.9411], ["O", 0.3631, 0.9773, 0.8319], ["Be", 0.1942, 0.6314, 0.8052], ["Al", 0.6527, 0.3971, 0.928], ["Al", 0.6949, 0.6439, 0.6636], ["O", 0.1542, 0.739, 0.8577], ["O", 0.2862, 0.9427, 0.6982], ["Be", 0.2496, 0.4553, 0.9506], ["Al", 0.9696, 0.9838, 0.687], ["Al", 0.7935, 0.041, 0.7973], ["O", 0.4438, 0.2267, 0.6984], ["Be", 0.3151, 0.8231, 0.8438], ["O", 0.0814, 0.9262, 0.669], ["O", 0.7258, 0.2944, 0.9132], ["O", 0.9155, 0.9989, 0.8124], ["Al", 0.7078, 0.5585, 0.7573], ["Al", 0.3733, 0.5189, 0.6646], ["Be", 0.0058, 0.1699, 0.947], ["Al", 0.8529, 0.8911, 0.7511], ["O", 0.9742, 0.4934, 0.6474], ["O", 0.3309, 0.7374, 0.8173], ["Al", 0.8141, 0.3375, 0.854], ["Be", 0.6859, 0.8634, 0.6821], ["O", 0.6559, 0.3097, 0.7468], ["Al", 0.0629, 0.9364, 0.9389], ["Al", 0.252, 0.0753, 0.6853], ["Be", 0.0258, 0.3428, 0.7176], ["Al", 0.9156, 0.3434, 0.6684], ["O", 0.7998, 0.0032, 0.6953], ["O", 0.9239, 0.2764, 0.8626], ["O", 0.7746, 0.3526, 0.8167], ["O", 0.1756, 0.5092, 0.7889], ["Al", 0.8264, 0.4044, 0.733], ["Be", 0.5915, 0.9361, 0.7688], ["Al", 0.0173, 0.6188, 0.766], ["Al", 0.9891, 0.6724, 0.8364], ["O", 0.7172, 0.8107, 0.6516], ["Al", 0.0964, 0.5693, 0.9382], ["O", 0.0161, 0.0438, 0.9614], ["Be", 0.6473, 0.3596, 0.8025], ["O", 0.9138, 0.5228, 0.8626], ["O", 0.3187, 0.2669, 0.7542], ["Al", 0.3325, 0.2583, 0.9321], ["O", 0.6356, 0.1813, 0.8583], ["O", 0.3681, 0.5628, 0.7421], ["O", 0.0321, 0.3108, 0.6857], ["O", 0.6767, 0.573, 0.9298], ["O", 0.9526, 0.4501, 0.9592], ["N", 0.2073, 0.0886, 0.9147], ["O", 0.2481, 0.5925, 0.9584], ["O", 0.6442, 0.9932, 0.9076], ["N", 0.875, 0.5932, 0.7423], ["Al", 0.5097, 0.8084, 0.8232], ["Al", 0.6244, 0.1375, 0.6652], ["Al", 0.3678, 0.0228, 0.945], ["O", 0.2965, 0.1246, 0.8616], ["O", 0.4322, 0.0605, 0.9072], ["O", 0.7759, 0.6148, 0.6925], ["O", 0.5082, 0.2145, 0.8026], ["N", 0.136, 0.1318, 0.703], ["O", 0.0945, 0.3032, 0.7462], ["O", 0.6059, 0.2766, 0.649], ["O", 0.0104, 0.0287, 0.8672], ["O", 0.5239, 0.6713, 0.8992], ["Al", 0.1413, 0.1712, 0.741], ["O", 0.0443, 0.6877, 0.693], ["Al", 0.5075, 0.5264, 0.915], ["O", 0.2247, 0.3786, 0.6458], ["O", 0.9295, 0.4221, 0.7668], ["Al", 0.3248, 0.8904, 0.7337], ["O", 0.3223, 0.1795, 0.6509], ["O", 0.3795, 0.1843, 0.9613], ["Al", 0.5413, 0.0904, 0.8243], ["O", 0.0788, 0.6951, 0.9191], ["O", 0.6842, 0.3447, 0.9618], ["O", 0.9038, 0.8739, 0.9167], ["O", 0.6208, 0.1101, 0.7032], ["Al", 0.5323, 0.1837, 0.725], ["O", 0.3716, 0.4366, 0.9415], ["O", 0.9636, 0.1634, 0.914], ["O", 0.6119, 0.7331, 0.8195], ["N", 0.4936, 0.9837, 0.9602], ["O", 0.393, 0.0634, 0.7497], ["Al", 0.5831, 0.8342, 0.8846], ["O", 0.7452, 0.9655, 0.7603]]}, "definitions": "The barrier for holes is the channel's valence edge less the insulator's, and that for electrons is the insulator's conduction edge less the channel's. By our own rule, the glass's valence edge passes over one filled level for every 20 anions, which in oxides usually puts it 0.2 to 0.7 eV under the highest, and with nitrogen can put it further. Its conduction edge passes over up to as many empty levels that are spread over fewer than ten atoms.", "run_times": ["r²SCAN and HSE06 on the channel's crystal (4 atoms): 11 s on 16 vCPUs (Intel Xeon).", "melt, quench and vibrations of the glass with PET-MAD, 6 runs (137 atoms): 1,790 to 4,891 s each on 4 vCPUs (AMD EPYC, Intel Xeon).", "r²SCAN relaxation of the glass in the DFT code, 6 runs (137 atoms): 186 to 353 s each on 16 vCPUs (Intel Xeon).", "levels of the glass in the DFT code, once with HSE06 and twice with dielectric-dependent PBE0, 6 runs (137 atoms): 240 to 416 s each on 16 vCPUs (Intel Xeon).", "melt and quench of the insulator on the channel with PET-MAD, 10 runs (314 atoms): 966 to 2,227 s each on 16 vCPUs (AMD EPYC, Intel Xeon).", "r²SCAN relaxation of the stack in the DFT code, 10 runs (404 atoms): 318 to 654 s each on 16 vCPUs (Intel Xeon)."]}